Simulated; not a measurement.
{"film": "amorphous In₂O₃", "defect": "one H in an oxygen vacancy", "method": "Plane-wave PAW DFT in VASP 6.6.1, with the potentials In_d, Ga_d_GW, Zn, O and H, at 450 eV, in a periodic amorphous cell of about 72 metal atoms, made self-consistent at the one k-point (¼, ¼, ¼). Each run begins with a rough one in PBEsol, which in a charged cell gives a BRMIX warning, as it starts from neutral atoms. Every run is a single point at a structure that r²SCAN relaxed in our DFT code, in a cell that a learned potential had quenched. A defect's structure is a minimum from a search about one site. It needn't be the lowest there, nor its charge the stable one. The cell has one defect for about 100 O, and a uniform background cancels any charge. Its O are matched to the perfect film's by the least movement, which also names any vacant site, and a distance from the defect is from the nearest of that site and its H. r²SCAN and LAK are meta-GGAs, and HSE06 is a screened hybrid. A quadrupole coupling, as NMR sees it, is C_Q = eQV_zz/h, where V_zz is the largest principal value in size of the electric field gradient at the nucleus, with the atoms at rest and no spin. η is that tensor's asymmetry, from 0 to 1, and near 1 the sign of C_Q means little. Q is 2.85783 for ²H, −25.58 for ¹⁷O, 772 for ¹¹⁵In, 107 for ⁷¹Ga and 122 for ⁶⁷Zn, in mb (Pyykkö, Mol. Phys. 116, 1328, 2018), the last good to 8%. The cores are frozen, so their polarisation is left out. The atoms described are any H, any hydroxyl's O, the nearest metal to any H on metal and, where electrons are trapped, the nearby metal or pair of metals whose spheres gain most s electrons in r²SCAN. Beside an H, those must also match the metals that hold the electrons in our DFT code. If that leaves no O or no metal, the most changed one is added, which is that within 4 Å whose 1s level the defect moves most, up or down. In, Ga and Zn count as bonded to O within 2.65, 2.35 and 2.5 Å, and to H within 2.45, 2.2 and 2.25, and H to O within 1.3.", "film's_making": "The film is modelled by 7 cubic, periodic and stoichiometric cells of 180 atoms, with no surface and no hydrogen of their own. A learned potential cooled each from a melt, at 30 K/ps from 1,900 to 700 K, at no pressure. Most compositions were cooled more slowly, but those like this one then tend to crystallise. 5 more of this film's cells were dropped for beginning to crystallise. r²SCAN relaxed the cells to zero pressure, though a cube keeps a shear stress of about 1 GPa, and aged them: it put a vacancy (neutral, and +2) or a proton at each O, or a hydride beside each metal atom, relaxed, undid that and relaxed again, and kept any form that was over 0.04 eV lower with no O–O or metal–metal bond. A wider search can still find lower ones. A sputtered or ALD film isn't made so, and its structure may differ.", "known_errors": "Against PySCF's r²SCAN with all electrons in 11 small molecules, the gradients at In, Ga and Zn were on average 10 to 12% too small with the usual potentials, and 2 to 4% with semicore ones, which free the next s and p shells. With either they were about 4% too small at O, and 3% too large at H. In four cells of amorphous InGaZnO₄, semicore potentials raised In's by 10%, Ga's by 9% and Zn's by 4%. No value here is corrected for that. In five defects' cells with the usual potentials, a cutoff of 600 eV or four k-points moved an element's in r²SCAN by under 1% on average. No larger cell was tried, and no second code has repeated a film.", "lab_check": "Against seven measured couplings of Zn, Ga and O in crystalline oxides and hydroxides, r²SCAN's median miss was 20%, which misses our bar of 15%, LAK's 20% and HSE06's 18%. r²SCAN's were 20 to 26% too small at three Ga, 43% at the one Zn, and up to 17% too large at three O. With semicore potentials, which we tried afterwards, its median miss was 18%. We found none at In or H, or in a film.", "series": "Quadrupole couplings: single H atoms in oxygen vacancies in amorphous In₂O₃", "cell": {"name": "cell 1, site 163", "atoms_with_no_defect": "In72 O108", "side_Å": 13.46, "film's_density_g/cm³": 6.77}, "charge": "+1", "hydrogen_is": "H on metal", "metals_about_the_vacant_site_in_the_perfect_film": "In4", "atoms_within_4_Å_of_the_defect_or_described_below,_by_their_numbers_in_this_cell,_xyz_in_Å": "the vacant site: 0.04 0.07 -0.20; H 179: 0.00 0.00 0.00; In 54: -1.04 -1.64 -0.03; In 26: 1.27 1.22 1.01; In 11: 1.54 -0.53 -1.94; In 34: -1.02 1.71 -1.55; O 175: -2.31 0.17 -0.86; O 119: 2.60 0.00 -0.19; O 74: 0.55 -0.04 2.53; O 122: 0.74 2.58 -0.69; O 142: 0.23 -2.19 -1.68; O 114: 0.10 0.55 -2.87; O 139: -2.16 -1.79 1.77; O 94: 0.03 -3.28 0.92; O 113: -0.05 2.82 2.04; In 68: -1.39 -0.38 3.20; O 137: -2.24 2.99 -0.24; In 41: -3.53 1.44 0.47; O 153: -2.70 1.26 2.44; O 121: -2.59 -2.66 -1.18", "nuclei": [{"nucleus": "²H of atom 179", "is": "an H on metal", "neighbours_(and_how_many_O_each_metal_has)": "In at 1.94 Å (5 O), In at 2.03 Å (5 O); nearest O at 2.48 and 2.59 Å", "C_Q_MHz": {"r²SCAN": 0.045, "LAK": 0.047, "HSE06": 0.047}, "η": {"r²SCAN": 0.15, "LAK": 0.16, "HSE06": 0.15}}, {"nucleus": "¹⁷O of atom 114", "is": "the most changed O within 4 Å", "neighbours_(and_how_many_O_each_metal_has)": "In at 2.03 Å (4 O), In at 2.08 Å (6 O), In at 2.09 Å (5 O)", "from_the_defect_Å": 2.72, "in_the_perfect_film": "In at 2.05 Å (6 O), In at 2.07 Å (5 O), In at 2.11 Å (6 O)", "moved_from_there_Å": 0.15, "in_the_perfect_film_in_r²SCAN": {"C_Q_MHz": 4.31, "η": 0.81}, "C_Q_MHz": {"r²SCAN": 4.86, "LAK": 4.46, "HSE06": 5.15}, "η": {"r²SCAN": 0.56, "LAK": 0.54, "HSE06": 0.57}}, {"nucleus": "¹¹⁵In of atom 54", "is": "the nearest metal to an H on metal", "neighbours": "O at 2.13, 2.15, 2.18, 2.18 and 2.36 Å; H at 1.94 Å; nearest metal In at 3.28 Å", "from_the_defect_Å": 1.94, "in_the_perfect_film": "O at 2.08, 2.13, 2.16, 2.18, 2.20 and 2.54 Å; nearest metal In at 3.26 Å", "moved_from_there_Å": 0.06, "in_the_perfect_film_in_r²SCAN": {"C_Q_MHz": 139, "η": 0.94}, "C_Q_MHz": {"r²SCAN": -125, "LAK": -125, "HSE06": -130}, "η": {"r²SCAN": 0.47, "LAK": 0.46, "HSE06": 0.47}}], "other_atoms_within_4_Å": {"columns": "the atom (and its neighbours), its distance from the defect in Å, C_Q in MHz in the perfect film in r²SCAN, the same here in r²SCAN, LAK and HSE06, and η here in r²SCAN", "rows": ["In 26 (5 O and 1 H, was 6 O) 2.03 -159 95 93 99 0.85", "In 11 (4 O, was 5 O) 2.37 198 226 223 239 0.97", "In 34 (5 O, was 6 O) 2.37 -69 -123 -120 -130 0.73", "O 175 (In4) 2.45 -2.78 -2.03 -1.90 -2.18 0.19", "O 119 (In3) 2.56 2.81 4.42 4.00 4.70 0.33", "O 74 (In3) 2.59 5.55 5.72 5.27 6.06 0.38", "O 122 (In4) 2.65 1.21 1.31 1.28 1.34 0.76", "O 142 (In4) 2.71 -2.12 2.10 1.92 2.21 0.87", "O 139 (In4) 3.32 -1.04 -1.22 -1.17 -1.26 0.40", "O 94 (In3) 3.41 3.43 3.67 3.35 3.94 0.49", "O 113 (In4) 3.48 3.25 3.11 2.95 3.25 0.84", "In 68 (5 O) 3.51 -269 272 270 284 0.86", "O 137 (In4) 3.70 3.64 3.42 3.19 3.64 0.21", "In 41 (5 O) 3.84 195 183 181 193 0.80", "O 153 (In4) 3.85 1.42 -1.46 1.38 -1.59 0.96", "O 121 (In4) 3.89 -2.98 -3.04 -2.87 -3.20 0.64"]}, "run_times": ["r²SCAN ground state, with core levels and field gradients, in VASP, 2 runs (180 atoms): 620 to 830 s each on 16 vCPUs (AMD EPYC, Intel Xeon).", "LAK ground state, with core levels and field gradients, in VASP (180 atoms): 987 s on 16 vCPUs (AMD EPYC).", "HSE06 ground state, with core levels and field gradients, in VASP (180 atoms): 2,575 s on 16 vCPUs (Intel Xeon)."]}